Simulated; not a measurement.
{"material": "amorphous Hf₀.₇Ga₀.₃O₁.₅₉N₀.₁₈ on GaN", "family": "amorphous insulators on GaN and silicon carbide", "design": {"channel": "GaN", "host": "Hf", "guest": "Ga", "share": 0.3, "nitrogen": 0.1}, "what": "one periodic stack of amorphous Hf₀.₇Ga₀.₃O₁.₅₉N₀.₁₈ and GaN(0001), with two interfaces", "formula": "Ga132Hf28H18N128O71", "method": "Quenched from the melt with the learned potential PET-MAD, and partly relaxed in r²SCAN with the channel's inner planes held. The barriers use this stack's line-up, HSE06 edges for the channel, and dielectric-dependent PBE0 edges for the vibrating glass. The channel is two mirrored halves, whose backs are capped with hydrogen and face each other across a gap.", "check_against_measurements": {"summary": "Barriers for holes were compared with 18 photoemission values from three groups, mostly of simple oxides on GaN. A change of insulator within one group's values was 0.63 eV off, against 1.03 eV for predicting no change, but among the metal oxides alone it was hardly better than predicting no change. Barriers for electrons failed the same check (1.6 eV off, no better than no change), and oxynitrides, the interface's own dipole and the other properties are unchecked.", "properties": {"barrier for holes": {"bar": "missed, with an error in a change of 0.63 eV, where 0.5 was allowed and predicting no change gives 1.03", "least_change_taken_as_resolved": "0.65 eV"}}, "failed": {"barrier for electrons": "an error in a change of 1.63 eV, against a bar of 0.50 and 1.60 for predicting no change"}}, "known_limit": "Against 12 measured cases on GaN and SiC, ten of this method's conduction edges were within about 0.8 eV, as often high as low. MgO's was about 3 eV too low, and that of an oxide of Al and Ti 1.5 eV too high. So a change in the barrier for electrons between insulators was no better than predicting none.", "caveats": ["By our own rule, a cell is partly crystallised if its cations' strongest Bragg peak is over half a perfect crystal's. Glassy ones have 0.15 to 0.4 of it, and some lie between.", "The hybrid's gaps of these glasses can miss those of real films by about 2 eV either way. Silica's is 9.9 eV against a measured 8.9 (Afanas'ev and Stesmans, 2000), and MgO's barriers on GaN are 2.3 eV for holes and 0.1 for electrons, against a measured 1.2 and 2.8 (Supardan and colleagues, 2019)."], "against_photoemission": "This very pair wasn't compared. In the check's HfO₂ on GaN, the barrier for holes is 0.31 eV above the median of 2 series of measurements (whose values span 1.3 eV). Nitrogen moves the valence edge, and this design may miss by another amount.", "quench_ps": 14.1, "partly_crystallised": false, "strongest_bragg_peak_of_the_cations": 0.319, "barriers_ev": {"electrons": 1.433, "holes": 0.564}, "r2scan_gap_at_one_k_point_ev": 1.558, "largest_force_left_ev_angstrom": 0.079, "structure_from_learned_potential": {"lattice_angstrom": [[9.567, 5.524, 0.0], [-9.567, 5.524, 0.0], [0.0, 0.0, 45.527]], "sites_fractional": [["Ga", 0.9992, 0.5005, 0.6176], ["Ga", 0.1663, 0.8342, 0.6178], ["Ga", 0.9993, 0.9986, 0.616], ["Ga", 0.1633, 0.3278, 0.6172], ["Ga", 0.3304, 0.6631, 0.6141], ["Ga", 0.3336, 0.1629, 0.6182], ["Ga", 0.5009, 0.4987, 0.6185], ["Ga", 0.6686, 0.8321, 0.6123], ["Ga", 0.5011, 0.9985, 0.617], ["Ga", 0.6687, 0.3322, 0.6202], ["Ga", 0.8329, 0.6644, 0.6183], ["Ga", 0.8338, 0.1649, 0.616], ["N", 0.1651, 0.6678, 0.6026], ["N", 0.3338, 0.9975, 0.6031], ["N", 0.1692, 0.1655, 0.603], ["N", 0.3314, 0.4945, 0.6027], ["N", 0.4974, 0.8315, 0.6016], ["N", 0.5005, 0.3304, 0.6045], ["N", 0.6683, 0.6635, 0.6019], ["N", 0.8358, 0.0007, 0.6012], ["N", 0.6671, 0.1666, 0.6031], ["N", 0.8316, 0.4973, 0.6032], ["N", 0.9987, 0.831, 0.603], ["N", 0.9996, 0.3332, 0.6026], ["Ga", 0.1658, 0.6669, 0.5594], ["Ga", 0.3332, 0.9996, 0.5599], ["Ga", 0.1676, 0.1669, 0.5597], ["Ga", 0.3334, 0.4985, 0.5596], ["Ga", 0.4992, 0.8336, 0.5588], ["Ga", 0.5005, 0.3328, 0.5606], ["Ga", 0.6672, 0.6651, 0.5593], ["Ga", 0.8345, 0.0009, 0.5586], ["Ga", 0.6668, 0.1675, 0.5599], ["Ga", 0.8326, 0.4993, 0.5602], ["Ga", 0.9993, 0.8324, 0.5598], ["Ga", 0.0002, 0.3337, 0.5596], ["N", 0.0, 0.5, 0.5452], ["N", 0.1667, 0.8333, 0.5452], ["N", 0.0, 0.0, 0.5452], ["N", 0.1667, 0.3333, 0.5452], ["N", 0.3333, 0.6667, 0.5452], ["N", 0.3333, 0.1667, 0.5452], ["N", 0.5, 0.5, 0.5452], ["N", 0.6667, 0.8333, 0.5452], ["N", 0.5, 0.0, 0.5452], ["N", 0.6667, 0.3333, 0.5452], ["N", 0.8333, 0.6667, 0.5452], ["N", 0.8333, 0.1667, 0.5452], ["Ga", 0.0, 0.5, 0.5022], ["Ga", 0.1667, 0.8333, 0.5022], ["Ga", 0.0, 0.0, 0.5022], ["Ga", 0.1667, 0.3333, 0.5022], ["Ga", 0.3333, 0.6667, 0.5022], ["Ga", 0.3333, 0.1667, 0.5022], ["Ga", 0.5, 0.5, 0.5022], ["Ga", 0.6667, 0.8333, 0.5022], ["Ga", 0.5, 0.0, 0.5022], ["Ga", 0.6667, 0.3333, 0.5022], ["Ga", 0.8333, 0.6667, 0.5022], ["Ga", 0.8333, 0.1667, 0.5022], ["N", 0.1667, 0.6667, 0.4881], ["N", 0.3333, 1.0, 0.4881], ["N", 0.1667, 0.1667, 0.4881], ["N", 0.3333, 0.5, 0.4881], ["N", 0.5, 0.8333, 0.4881], ["N", 0.5, 0.3333, 0.4881], ["N", 0.6667, 0.6667, 0.4881], ["N", 0.8333, 1.0, 0.4881], ["N", 0.6667, 0.1667, 0.4881], ["N", 0.8333, 0.5, 0.4881], ["N", 0.0, 0.8333, 0.4881], ["N", 1.0, 0.3333, 0.4881], ["Ga", 0.1667, 0.6667, 0.4451], ["Ga", 0.3333, 1.0, 0.4451], ["Ga", 0.1667, 0.1667, 0.4451], ["Ga", 0.3333, 0.5, 0.4451], ["Ga", 0.5, 0.8333, 0.4451], ["Ga", 0.5, 0.3333, 0.4451], ["Ga", 0.6667, 0.6667, 0.4451], ["Ga", 0.8333, 1.0, 0.4451], ["Ga", 0.6667, 0.1667, 0.4451], ["Ga", 0.8333, 0.5, 0.4451], ["Ga", 0.0, 0.8333, 0.4451], ["Ga", 1.0, 0.3333, 0.4451], ["N", 0.0, 0.5, 0.4311], ["N", 0.1667, 0.8333, 0.4311], ["N", 0.0, 0.0, 0.4311], ["N", 0.1667, 0.3333, 0.4311], ["N", 0.3333, 0.6667, 0.4311], ["N", 0.3333, 0.1667, 0.4311], ["N", 0.5, 0.5, 0.4311], ["N", 0.6667, 0.8333, 0.4311], ["N", 0.5, 0.0, 0.4311], ["N", 0.6667, 0.3333, 0.4311], ["N", 0.8333, 0.6667, 0.4311], ["N", 0.8333, 0.1667, 0.4311], ["Ga", 0.0, 0.5, 0.3881], ["Ga", 0.1667, 0.8333, 0.3881], ["Ga", 0.0, 0.0, 0.3881], ["Ga", 0.1667, 0.3333, 0.3881], ["Ga", 0.3333, 0.6667, 0.3881], ["Ga", 0.3333, 0.1667, 0.3881], ["Ga", 0.5, 0.5, 0.3881], ["Ga", 0.6667, 0.8333, 0.3881], ["Ga", 0.5, 0.0, 0.3881], ["Ga", 0.6667, 0.3333, 0.3881], ["Ga", 0.8333, 0.6667, 0.3881], ["Ga", 0.8333, 0.1667, 0.3881], ["N", 0.1667, 0.6667, 0.374], ["N", 0.3333, 1.0, 0.374], ["N", 0.1667, 0.1667, 0.374], ["N", 0.3333, 0.5, 0.374], ["N", 0.5, 0.8333, 0.374], ["N", 0.5, 0.3333, 0.374], ["N", 0.6667, 0.6667, 0.374], ["N", 0.8333, 1.0, 0.374], ["N", 0.6667, 0.1667, 0.374], ["N", 0.8333, 0.5, 0.374], ["N", 0.0, 0.8333, 0.374], ["N", 1.0, 0.3333, 0.374], ["H", 0.3333, 1.0, 0.3516], ["H", 0.1667, 0.1667, 0.3516], ["H", 0.3333, 0.5, 0.3516], ["H", 0.5, 0.8333, 0.3516], ["H", 0.6667, 0.6667, 0.3516], ["H", 0.6667, 0.1667, 0.3516], ["H", 0.8333, 0.5, 0.3516], ["H", 0.0, 0.8333, 0.3516], ["H", 1.0, 0.3333, 0.3516], ["Ga", 0.9931, 0.4926, 0.9995], ["Ga", 0.1643, 0.833, 0.9997], ["Ga", 0.9995, 0.9983, 0.0013], ["Ga", 0.1633, 0.3297, 0.0028], ["Ga", 0.3326, 0.6622, 0.0003], ["Ga", 0.3293, 0.1635, 0.0015], ["Ga", 0.5008, 0.4971, 0.0009], ["Ga", 0.6639, 0.8262, 0.0003], ["Ga", 0.4987, 0.9956, 0.0], ["Ga", 0.666, 0.3287, 0.0002], ["Ga", 0.8359, 0.6648, 0.9997], ["Ga", 0.8315, 0.1644, 0.9999], ["N", 0.1632, 0.6625, 0.0122], ["N", 0.3328, 0.9973, 0.014], ["N", 0.1656, 0.1651, 0.0157], ["N", 0.3351, 0.4984, 0.0146], ["N", 0.4981, 0.8283, 0.0143], ["N", 0.4997, 0.3301, 0.0139], ["N", 0.6683, 0.6633, 0.0139], ["N", 0.8297, 0.9962, 0.0134], ["N", 0.6636, 0.1622, 0.0141], ["N", 0.8302, 0.4953, 0.0141], ["N", 0.9998, 0.8314, 0.0148], ["N", 0.9938, 0.3294, 0.0152], ["Ga", 0.166, 0.666, 0.0563], ["Ga", 0.3334, 0.9994, 0.057], ["Ga", 0.1667, 0.1664, 0.0579], ["Ga", 0.3341, 0.5004, 0.0574], ["Ga", 0.4999, 0.8328, 0.0571], ["Ga", 0.5004, 0.333, 0.0571], ["Ga", 0.6675, 0.6665, 0.057], ["Ga", 0.8329, 0.9997, 0.0568], ["Ga", 0.6664, 0.1661, 0.0569], ["Ga", 0.833, 0.4994, 0.0569], ["Ga", 0.0003, 0.8331, 0.0572], ["Ga", 0.9985, 0.333, 0.0575], ["N", 0.0, 0.5, 0.0711], ["N", 0.1667, 0.8333, 0.0711], ["N", 0.0, 0.0, 0.0711], ["N", 0.1667, 0.3333, 0.0711], ["N", 0.3333, 0.6667, 0.0711], ["N", 0.3333, 0.1667, 0.0711], ["N", 0.5, 0.5, 0.0711], ["N", 0.6667, 0.8333, 0.0711], ["N", 0.5, 0.0, 0.0711], ["N", 0.6667, 0.3333, 0.0711], ["N", 0.8333, 0.6667, 0.0711], ["N", 0.8333, 0.1667, 0.0711], ["Ga", 0.0, 0.5, 0.1141], ["Ga", 0.1667, 0.8333, 0.1141], ["Ga", 0.0, 0.0, 0.1141], ["Ga", 0.1667, 0.3333, 0.1141], ["Ga", 0.3333, 0.6667, 0.1141], ["Ga", 0.3333, 0.1667, 0.1141], ["Ga", 0.5, 0.5, 0.1141], ["Ga", 0.6667, 0.8333, 0.1141], ["Ga", 0.5, 0.0, 0.1141], ["Ga", 0.6667, 0.3333, 0.1141], ["Ga", 0.8333, 0.6667, 0.1141], ["Ga", 0.8333, 0.1667, 0.1141], ["N", 0.1667, 0.6667, 0.1282], ["N", 0.3333, 1.0, 0.1282], ["N", 0.1667, 0.1667, 0.1282], ["N", 0.3333, 0.5, 0.1282], ["N", 0.5, 0.8333, 0.1282], ["N", 0.5, 0.3333, 0.1282], ["N", 0.6667, 0.6667, 0.1282], ["N", 0.8333, 1.0, 0.1282], ["N", 0.6667, 0.1667, 0.1282], ["N", 0.8333, 0.5, 0.1282], ["N", 0.0, 0.8333, 0.1282], ["N", 1.0, 0.3333, 0.1282], ["Ga", 0.1667, 0.6667, 0.1711], ["Ga", 0.3333, 1.0, 0.1711], ["Ga", 0.1667, 0.1667, 0.1711], ["Ga", 0.3333, 0.5, 0.1711], ["Ga", 0.5, 0.8333, 0.1711], ["Ga", 0.5, 0.3333, 0.1711], ["Ga", 0.6667, 0.6667, 0.1711], ["Ga", 0.8333, 1.0, 0.1711], ["Ga", 0.6667, 0.1667, 0.1711], ["Ga", 0.8333, 0.5, 0.1711], ["Ga", 0.0, 0.8333, 0.1711], ["Ga", 1.0, 0.3333, 0.1711], ["N", 0.0, 0.5, 0.1852], ["N", 0.1667, 0.8333, 0.1852], ["N", 0.0, 0.0, 0.1852], ["N", 0.1667, 0.3333, 0.1852], ["N", 0.3333, 0.6667, 0.1852], ["N", 0.3333, 0.1667, 0.1852], ["N", 0.5, 0.5, 0.1852], ["N", 0.6667, 0.8333, 0.1852], ["N", 0.5, 0.0, 0.1852], ["N", 0.6667, 0.3333, 0.1852], ["N", 0.8333, 0.6667, 0.1852], ["N", 0.8333, 0.1667, 0.1852], ["Ga", 0.0, 0.5, 0.2282], ["Ga", 0.1667, 0.8333, 0.2282], ["Ga", 0.0, 0.0, 0.2282], ["Ga", 0.1667, 0.3333, 0.2282], ["Ga", 0.3333, 0.6667, 0.2282], ["Ga", 0.3333, 0.1667, 0.2282], ["Ga", 0.5, 0.5, 0.2282], ["Ga", 0.6667, 0.8333, 0.2282], ["Ga", 0.5, 0.0, 0.2282], ["Ga", 0.6667, 0.3333, 0.2282], ["Ga", 0.8333, 0.6667, 0.2282], ["Ga", 0.8333, 0.1667, 0.2282], ["N", 0.1667, 0.6667, 0.2422], ["N", 0.3333, 1.0, 0.2422], ["N", 0.1667, 0.1667, 0.2422], ["N", 0.3333, 0.5, 0.2422], ["N", 0.5, 0.8333, 0.2422], ["N", 0.5, 0.3333, 0.2422], ["N", 0.6667, 0.6667, 0.2422], ["N", 0.8333, 1.0, 0.2422], ["N", 0.6667, 0.1667, 0.2422], ["N", 0.8333, 0.5, 0.2422], ["N", 0.0, 0.8333, 0.2422], ["N", 1.0, 0.3333, 0.2422], ["H", 0.3333, 1.0, 0.2647], ["H", 0.1667, 0.1667, 0.2647], ["H", 0.3333, 0.5, 0.2647], ["H", 0.5, 0.8333, 0.2647], ["H", 0.6667, 0.6667, 0.2647], ["H", 0.6667, 0.1667, 0.2647], ["H", 0.8333, 0.5, 0.2647], ["H", 0.0, 0.8333, 0.2647], ["H", 1.0, 0.3333, 0.2647], ["N", 0.523, 0.5265, 0.6595], ["Hf", 0.2114, 0.5414, 0.7483], ["Hf", 0.6364, 0.6704, 0.8552], ["O", 0.9581, 0.2964, 0.8053], ["O", 0.3026, 0.4806, 0.7132], ["O", 0.0201, 0.8523, 0.9093], ["O", 0.4962, 0.8206, 0.9138], ["O", 0.0287, 0.934, 0.8368], ["O", 0.1194, 0.1875, 0.8162], ["O", 0.6492, 0.1235, 0.7079], ["N", 0.8464, 0.0223, 0.7102], ["Hf", 0.5917, 0.3908, 0.8019], ["O", 0.5427, 0.1871, 0.7947], ["Hf", 0.8749, 0.8644, 0.7334], ["O", 0.8947, 0.7225, 0.7648], ["O", 0.7956, 0.9696, 0.9024], ["O", 0.2837, 0.019, 0.8109], ["O", 0.1767, 0.8673, 0.7644], ["O", 0.5119, 0.492, 0.9592], ["Hf", 0.1601, 0.0192, 0.9348], ["Ga", 0.8187, 0.1771, 0.7285], ["O", 0.0177, 0.8538, 0.707], ["O", 0.221, 0.3972, 0.8578], ["O", 0.8415, 0.6516, 0.6597], ["Ga", 0.499, 0.3243, 0.9452], ["Hf", 0.0278, 0.1804, 0.7799], ["O", 0.011, 0.0145, 0.6565], ["Hf", 0.2892, 0.3091, 0.8872], ["O", 0.9996, 0.6825, 0.8184], ["Hf", 0.6737, 0.985, 0.6814], ["O", 0.8404, 0.7126, 0.8697], ["O", 0.3151, 0.1935, 0.7613], ["O", 0.4341, 0.9138, 0.7855], ["Hf", 0.0116, 0.6783, 0.6856], ["O", 0.1819, 0.8561, 0.9586], ["N", 0.6727, 0.3348, 0.6633], ["Ga", 0.9897, 0.1471, 0.6797], ["Hf", 0.6833, 0.9814, 0.9346], ["O", 0.6461, 0.8056, 0.959], ["N", 0.8441, 0.5192, 0.7093], ["O", 0.3665, 0.0417, 0.7171], ["O", 0.694, 0.675, 0.7165], ["O", 0.22, 0.5287, 0.7981], ["O", 0.6857, 0.1364, 0.906], ["Ga", 0.5037, 0.677, 0.6686], ["O", 0.972, 0.4735, 0.9578], ["O", 0.9926, 0.9863, 0.7694], ["O", 0.6507, 0.0202, 0.8189], ["O", 0.1579, 0.6641, 0.9199], ["Hf", 0.1714, 0.4946, 0.6796], ["O", 0.804, 0.1582, 0.9591], ["Ga", 0.1483, 0.0, 0.6779], ["O", 0.5161, 0.0634, 0.8586], ["Hf", 0.15, 0.4759, 0.936], ["Hf", 0.9416, 0.9229, 0.8735], ["O", 0.6551, 0.8367, 0.6524], ["O", 0.1329, 0.1306, 0.9009], ["O", 0.3278, 0.6447, 0.6557], ["Hf", 0.3069, 0.2955, 0.725], ["O", 0.6555, 0.3185, 0.9582], ["O", 0.4986, 0.9673, 0.9599], ["Hf", 0.5482, 0.8178, 0.7923], ["Hf", 0.0442, 0.8555, 0.7942], ["Hf", 0.0327, 0.5044, 0.8087], ["O", 0.3118, 0.4646, 0.9163], ["O", 0.3267, 0.9937, 0.9103], ["O", 0.7521, 0.8806, 0.8518], ["O", 0.3338, 0.6543, 0.9583], ["N", 0.4953, 0.6734, 0.8258], ["N", 0.0126, 0.5153, 0.6594], ["O", 0.3343, 0.1751, 0.9604], ["O", 0.1611, 0.3347, 0.7543], ["O", 0.4164, 0.6712, 0.7594], ["O", 0.4926, 0.3338, 0.7075], ["O", 0.6861, 0.8247, 0.763], ["Hf", 0.3374, 0.8416, 0.9322], ["O", 0.8689, 0.666, 0.9608], ["Ga", 0.2728, 0.1757, 0.8198], ["O", 0.4581, 0.2894, 0.9061], ["O", 0.8258, 0.1135, 0.7669], ["Ga", 0.3341, 0.494, 0.8215], ["Ga", 0.562, 0.7122, 0.7329], ["O", 0.8952, 0.1785, 0.8594], ["Hf", 0.9704, 0.6629, 0.9272], ["N", 0.0106, 0.5041, 0.8546], ["Ga", 0.849, 0.3773, 0.6808], ["Hf", 0.8615, 0.5553, 0.8487], ["Hf", 0.4975, 0.1561, 0.6846], ["Ga", 0.4589, 0.0254, 0.819], ["O", 0.3984, 0.3699, 0.8124], ["O", 0.7725, 0.3023, 0.7533], ["O", 0.8322, 0.4861, 0.9067], ["Hf", 0.7548, 0.2195, 0.7928], ["O", 0.1342, 0.315, 0.6588], ["O", 0.8328, 0.1444, 0.6569], ["O", 0.5648, 0.6135, 0.8948], ["O", 0.9583, 0.3165, 0.7037], ["O", 0.1515, 0.843, 0.6592], ["Hf", 0.8372, 0.5173, 0.753], ["Ga", 0.0297, 0.3584, 0.8668], ["Hf", 0.7114, 0.0364, 0.8651], ["O", 0.9966, 0.3457, 0.9087], ["O", 0.5254, 0.7912, 0.7016], ["Hf", 0.4953, 0.6394, 0.932], ["O", 0.6504, 0.5057, 0.8406], ["N", 0.7953, 0.4155, 0.8105], ["Hf", 0.3526, 0.0326, 0.7597], ["O", 0.6421, 0.4782, 0.7651], ["O", 0.1571, 0.6183, 0.7118], ["O", 0.5203, 0.0134, 0.6583], ["O", 0.329, 0.1303, 0.6596], ["O", 0.1536, 0.1479, 0.7033], ["Ga", 0.429, 0.1289, 0.8828], ["O", 0.035, 0.5447, 0.7647], ["Hf", 0.6621, 0.5083, 0.6854], ["O", 0.0259, 0.0096, 0.9622], ["O", 0.341, 0.1977, 0.8587], ["O", 0.1444, 0.3479, 0.9645], ["Hf", 0.8108, 0.3166, 0.9288]]}, "structure_after_r2scan": {"lattice_angstrom": [[9.567, 5.524, 0.0], [-9.567, 5.524, 0.0], [0.0, 0.0, 45.527]], "sites_fractional": [["Ga", 0.9998, 0.5026, 0.6172], ["Ga", 0.167, 0.8361, 0.6174], ["Ga", 1.0, 0.0004, 0.6155], ["Ga", 0.1636, 0.33, 0.6166], ["Ga", 0.3311, 0.665, 0.6139], ["Ga", 0.3344, 0.1649, 0.6178], ["Ga", 0.5017, 0.5012, 0.618], ["Ga", 0.6691, 0.834, 0.6122], ["Ga", 0.5016, 0.0008, 0.6168], ["Ga", 0.6695, 0.3348, 0.6198], ["Ga", 0.8342, 0.6666, 0.6182], ["Ga", 0.8338, 0.1659, 0.6154], ["N", 0.1663, 0.6698, 0.6024], ["N", 0.3344, 0.9994, 0.6028], ["N", 0.1701, 0.1675, 0.6026], ["N", 0.3319, 0.4966, 0.6023], ["N", 0.4979, 0.8334, 0.6015], ["N", 0.5011, 0.3326, 0.6041], ["N", 0.6698, 0.6661, 0.6017], ["N", 0.8362, 0.0017, 0.6008], ["N", 0.6675, 0.1685, 0.6028], ["N", 0.8324, 0.4998, 0.6029], ["N", 0.9995, 0.833, 0.6028], ["N", 0.9997, 0.3348, 0.6023], ["Ga", 0.1659, 0.6672, 0.5595], ["Ga", 0.3334, 0.9998, 0.5598], ["Ga", 0.1679, 0.1673, 0.5596], ["Ga", 0.3334, 0.4987, 0.5595], ["Ga", 0.4992, 0.834, 0.5588], ["Ga", 0.5006, 0.3332, 0.5606], ["Ga", 0.6675, 0.6655, 0.5593], ["Ga", 0.8344, 0.0009, 0.5585], ["Ga", 0.6668, 0.1677, 0.5599], ["Ga", 0.8326, 0.4996, 0.5602], ["Ga", 0.9993, 0.8325, 0.5598], ["Ga", 0.0002, 0.334, 0.5596], ["N", 0.0, 0.5, 0.5452], ["N", 0.1667, 0.8333, 0.5452], ["N", 0.0, 0.0, 0.5452], ["N", 0.1667, 0.3333, 0.5452], ["N", 0.3333, 0.6667, 0.5452], ["N", 0.3333, 0.1667, 0.5452], ["N", 0.5, 0.5, 0.5452], ["N", 0.6667, 0.8333, 0.5452], ["N", 0.5, 0.0, 0.5452], ["N", 0.6667, 0.3333, 0.5452], ["N", 0.8333, 0.6667, 0.5452], ["N", 0.8333, 0.1667, 0.5452], ["Ga", 0.0, 0.5, 0.5022], ["Ga", 0.1667, 0.8333, 0.5022], ["Ga", 0.0, 0.0, 0.5022], ["Ga", 0.1667, 0.3333, 0.5022], ["Ga", 0.3333, 0.6667, 0.5022], ["Ga", 0.3333, 0.1667, 0.5022], ["Ga", 0.5, 0.5, 0.5022], ["Ga", 0.6667, 0.8333, 0.5022], ["Ga", 0.5, 0.0, 0.5022], ["Ga", 0.6667, 0.3333, 0.5022], ["Ga", 0.8333, 0.6667, 0.5022], ["Ga", 0.8333, 0.1667, 0.5022], ["N", 0.1667, 0.6667, 0.4881], ["N", 0.3333, 1.0, 0.4881], ["N", 0.1667, 0.1667, 0.4881], ["N", 0.3333, 0.5, 0.4881], ["N", 0.5, 0.8333, 0.4881], ["N", 0.5, 0.3333, 0.4881], ["N", 0.6667, 0.6667, 0.4881], ["N", 0.8333, 1.0, 0.4881], ["N", 0.6667, 0.1667, 0.4881], ["N", 0.8333, 0.5, 0.4881], ["N", 0.0, 0.8333, 0.4881], ["N", 1.0, 0.3333, 0.4881], ["Ga", 0.1667, 0.6667, 0.4451], ["Ga", 0.3333, 1.0, 0.4451], ["Ga", 0.1667, 0.1667, 0.4451], ["Ga", 0.3333, 0.5, 0.4451], ["Ga", 0.5, 0.8333, 0.4451], ["Ga", 0.5, 0.3333, 0.4451], ["Ga", 0.6667, 0.6667, 0.4451], ["Ga", 0.8333, 1.0, 0.4451], ["Ga", 0.6667, 0.1667, 0.4451], ["Ga", 0.8333, 0.5, 0.4451], ["Ga", 0.0, 0.8333, 0.4451], ["Ga", 1.0, 0.3333, 0.4451], ["N", 0.0, 0.5, 0.4311], ["N", 0.1667, 0.8333, 0.4311], ["N", 0.0, 0.0, 0.4311], ["N", 0.1667, 0.3333, 0.4311], ["N", 0.3333, 0.6667, 0.4311], ["N", 0.3333, 0.1667, 0.4311], ["N", 0.5, 0.5, 0.4311], ["N", 0.6667, 0.8333, 0.4311], ["N", 0.5, 0.0, 0.4311], ["N", 0.6667, 0.3333, 0.4311], ["N", 0.8333, 0.6667, 0.4311], ["N", 0.8333, 0.1667, 0.4311], ["Ga", 0.0, 0.5, 0.3881], ["Ga", 0.1667, 0.8333, 0.3881], ["Ga", 0.0, 0.0, 0.3881], ["Ga", 0.1667, 0.3333, 0.3881], ["Ga", 0.3333, 0.6667, 0.3881], ["Ga", 0.3333, 0.1667, 0.3881], ["Ga", 0.5, 0.5, 0.3881], ["Ga", 0.6667, 0.8333, 0.3881], ["Ga", 0.5, 0.0, 0.3881], ["Ga", 0.6667, 0.3333, 0.3881], ["Ga", 0.8333, 0.6667, 0.3881], ["Ga", 0.8333, 0.1667, 0.3881], ["N", 0.1667, 0.6667, 0.374], ["N", 0.3333, 1.0, 0.374], ["N", 0.1667, 0.1667, 0.374], ["N", 0.3333, 0.5, 0.374], ["N", 0.5, 0.8333, 0.374], ["N", 0.5, 0.3333, 0.374], ["N", 0.6667, 0.6667, 0.374], ["N", 0.8333, 1.0, 0.374], ["N", 0.6667, 0.1667, 0.374], ["N", 0.8333, 0.5, 0.374], ["N", 0.0, 0.8333, 0.374], ["N", 1.0, 0.3333, 0.374], ["H", 0.3333, 1.0, 0.3516], ["H", 0.1667, 0.1667, 0.3516], ["H", 0.3333, 0.5, 0.3516], ["H", 0.5, 0.8333, 0.3516], ["H", 0.6667, 0.6667, 0.3516], ["H", 0.6667, 0.1667, 0.3516], ["H", 0.8333, 0.5, 0.3516], ["H", 0.0, 0.8333, 0.3516], ["H", 1.0, 0.3333, 0.3516], ["Ga", 0.9947, 0.4966, 0.9993], ["Ga", 0.165, 0.8364, 0.9993], ["Ga", 0.0004, 0.0013, 0.0006], ["Ga", 0.1644, 0.3329, 0.0018], ["Ga", 0.3341, 0.6662, 0.0], ["Ga", 0.3306, 0.1672, 0.0009], ["Ga", 0.5018, 0.5012, 0.0005], ["Ga", 0.6656, 0.8306, 0.9998], ["Ga", 0.4999, 0.9993, 0.9998], ["Ga", 0.6675, 0.3324, 0.9997], ["Ga", 0.8366, 0.6681, 0.9991], ["Ga", 0.8329, 0.1685, 0.9995], ["N", 0.1647, 0.6663, 0.0122], ["N", 0.3335, 0.0006, 0.0137], ["N", 0.1667, 0.1682, 0.0152], ["N", 0.336, 0.5018, 0.0143], ["N", 0.4996, 0.832, 0.0141], ["N", 0.501, 0.3337, 0.0136], ["N", 0.6693, 0.667, 0.0136], ["N", 0.8312, 0.0002, 0.0131], ["N", 0.6651, 0.1661, 0.0138], ["N", 0.8314, 0.4988, 0.0139], ["N", 0.0006, 0.8344, 0.0145], ["N", 0.9955, 0.3331, 0.0148], ["Ga", 0.1661, 0.6665, 0.0563], ["Ga", 0.3334, 0.9998, 0.0568], ["Ga", 0.1667, 0.1668, 0.0575], ["Ga", 0.334, 0.5005, 0.0572], ["Ga", 0.5, 0.8332, 0.0569], ["Ga", 0.5005, 0.3334, 0.0569], ["Ga", 0.6676, 0.667, 0.0568], ["Ga", 0.833, 0.0002, 0.0566], ["Ga", 0.6665, 0.1666, 0.0568], ["Ga", 0.8331, 0.4999, 0.0567], ["Ga", 0.0002, 0.8333, 0.057], ["Ga", 0.9987, 0.3332, 0.0572], ["N", 0.0, 0.5, 0.0711], ["N", 0.1667, 0.8333, 0.0711], ["N", 0.0, 0.0, 0.0711], ["N", 0.1667, 0.3333, 0.0711], ["N", 0.3333, 0.6667, 0.0711], ["N", 0.3333, 0.1667, 0.0711], ["N", 0.5, 0.5, 0.0711], ["N", 0.6667, 0.8333, 0.0711], ["N", 0.5, 0.0, 0.0711], ["N", 0.6667, 0.3333, 0.0711], ["N", 0.8333, 0.6667, 0.0711], ["N", 0.8333, 0.1667, 0.0711], ["Ga", 0.0, 0.5, 0.1141], ["Ga", 0.1667, 0.8333, 0.1141], ["Ga", 0.0, 0.0, 0.1141], ["Ga", 0.1667, 0.3333, 0.1141], ["Ga", 0.3333, 0.6667, 0.1141], ["Ga", 0.3333, 0.1667, 0.1141], ["Ga", 0.5, 0.5, 0.1141], ["Ga", 0.6667, 0.8333, 0.1141], ["Ga", 0.5, 0.0, 0.1141], ["Ga", 0.6667, 0.3333, 0.1141], ["Ga", 0.8333, 0.6667, 0.1141], ["Ga", 0.8333, 0.1667, 0.1141], ["N", 0.1667, 0.6667, 0.1282], ["N", 0.3333, 1.0, 0.1282], ["N", 0.1667, 0.1667, 0.1282], ["N", 0.3333, 0.5, 0.1282], ["N", 0.5, 0.8333, 0.1282], ["N", 0.5, 0.3333, 0.1282], ["N", 0.6667, 0.6667, 0.1282], ["N", 0.8333, 1.0, 0.1282], ["N", 0.6667, 0.1667, 0.1282], ["N", 0.8333, 0.5, 0.1282], ["N", 0.0, 0.8333, 0.1282], ["N", 1.0, 0.3333, 0.1282], ["Ga", 0.1667, 0.6667, 0.1711], ["Ga", 0.3333, 1.0, 0.1711], ["Ga", 0.1667, 0.1667, 0.1711], ["Ga", 0.3333, 0.5, 0.1711], ["Ga", 0.5, 0.8333, 0.1711], ["Ga", 0.5, 0.3333, 0.1711], ["Ga", 0.6667, 0.6667, 0.1711], ["Ga", 0.8333, 1.0, 0.1711], ["Ga", 0.6667, 0.1667, 0.1711], ["Ga", 0.8333, 0.5, 0.1711], ["Ga", 0.0, 0.8333, 0.1711], ["Ga", 1.0, 0.3333, 0.1711], ["N", 0.0, 0.5, 0.1852], ["N", 0.1667, 0.8333, 0.1852], ["N", 0.0, 0.0, 0.1852], ["N", 0.1667, 0.3333, 0.1852], ["N", 0.3333, 0.6667, 0.1852], ["N", 0.3333, 0.1667, 0.1852], ["N", 0.5, 0.5, 0.1852], ["N", 0.6667, 0.8333, 0.1852], ["N", 0.5, 0.0, 0.1852], ["N", 0.6667, 0.3333, 0.1852], ["N", 0.8333, 0.6667, 0.1852], ["N", 0.8333, 0.1667, 0.1852], ["Ga", 0.0, 0.5, 0.2282], ["Ga", 0.1667, 0.8333, 0.2282], ["Ga", 0.0, 0.0, 0.2282], ["Ga", 0.1667, 0.3333, 0.2282], ["Ga", 0.3333, 0.6667, 0.2282], ["Ga", 0.3333, 0.1667, 0.2282], ["Ga", 0.5, 0.5, 0.2282], ["Ga", 0.6667, 0.8333, 0.2282], ["Ga", 0.5, 0.0, 0.2282], ["Ga", 0.6667, 0.3333, 0.2282], ["Ga", 0.8333, 0.6667, 0.2282], ["Ga", 0.8333, 0.1667, 0.2282], ["N", 0.1667, 0.6667, 0.2422], ["N", 0.3333, 1.0, 0.2422], ["N", 0.1667, 0.1667, 0.2422], ["N", 0.3333, 0.5, 0.2422], ["N", 0.5, 0.8333, 0.2422], ["N", 0.5, 0.3333, 0.2422], ["N", 0.6667, 0.6667, 0.2422], ["N", 0.8333, 1.0, 0.2422], ["N", 0.6667, 0.1667, 0.2422], ["N", 0.8333, 0.5, 0.2422], ["N", 0.0, 0.8333, 0.2422], ["N", 1.0, 0.3333, 0.2422], ["H", 0.3333, 1.0, 0.2647], ["H", 0.1667, 0.1667, 0.2647], ["H", 0.3333, 0.5, 0.2647], ["H", 0.5, 0.8333, 0.2647], ["H", 0.6667, 0.6667, 0.2647], ["H", 0.6667, 0.1667, 0.2647], ["H", 0.8333, 0.5, 0.2647], ["H", 0.0, 0.8333, 0.2647], ["H", 1.0, 0.3333, 0.2647], ["N", 0.5249, 0.5304, 0.6587], ["Hf", 0.2152, 0.5497, 0.7482], ["Hf", 0.6428, 0.6816, 0.8554], ["O", 0.9648, 0.3104, 0.8038], ["O", 0.3058, 0.4876, 0.7127], ["O", 0.0248, 0.8594, 0.9089], ["O", 0.4988, 0.8309, 0.9132], ["O", 0.035, 0.9479, 0.8367], ["O", 0.1232, 0.199, 0.8159], ["O", 0.6536, 0.1314, 0.7073], ["N", 0.8485, 0.0279, 0.7095], ["Hf", 0.5955, 0.3986, 0.8023], ["O", 0.5474, 0.1953, 0.7944], ["Hf", 0.878, 0.871, 0.7337], ["O", 0.8976, 0.7307, 0.7646], ["O", 0.7983, 0.9815, 0.9021], ["O", 0.2883, 0.0301, 0.8106], ["O", 0.1784, 0.8777, 0.7641], ["O", 0.5122, 0.4991, 0.9587], ["Hf", 0.1612, 0.0262, 0.9344], ["Ga", 0.822, 0.1826, 0.7284], ["O", 0.0185, 0.8613, 0.7062], ["O", 0.2256, 0.4042, 0.8577], ["O", 0.8431, 0.6551, 0.6593], ["Ga", 0.502, 0.3327, 0.9452], ["Hf", 0.0302, 0.1897, 0.7799], ["O", 0.0138, 0.0198, 0.6557], ["Hf", 0.2941, 0.3193, 0.8876], ["O", 0.0026, 0.692, 0.8181], ["Hf", 0.673, 0.9882, 0.6813], ["O", 0.8464, 0.725, 0.8683], ["O", 0.3152, 0.199, 0.7607], ["O", 0.4353, 0.9196, 0.7859], ["Hf", 0.0153, 0.6844, 0.686], ["O", 0.1789, 0.858, 0.958], ["N", 0.6741, 0.3402, 0.6626], ["Ga", 0.9893, 0.1506, 0.6792], ["Hf", 0.6855, 0.9919, 0.9342], ["O", 0.6498, 0.8161, 0.9585], ["N", 0.8458, 0.5251, 0.7092], ["O", 0.3712, 0.0465, 0.7175], ["O", 0.6958, 0.6819, 0.716], ["O", 0.2265, 0.539, 0.7978], ["O", 0.6887, 0.1486, 0.9057], ["Ga", 0.503, 0.6784, 0.6691], ["O", 0.9774, 0.4848, 0.9574], ["O", 0.9966, 0.9959, 0.7688], ["O", 0.6546, 0.0283, 0.8188], ["O", 0.163, 0.6727, 0.9184], ["Hf", 0.1697, 0.4959, 0.6797], ["O", 0.8083, 0.1683, 0.9586], ["Ga", 0.1502, 0.0055, 0.6776], ["O", 0.5201, 0.0738, 0.8583], ["Hf", 0.1546, 0.4859, 0.9359], ["Hf", 0.9462, 0.9332, 0.8732], ["O", 0.6515, 0.8397, 0.652], ["O", 0.1381, 0.1395, 0.9007], ["O", 0.3268, 0.6434, 0.6552], ["Hf", 0.3087, 0.3019, 0.7249], ["O", 0.6597, 0.3284, 0.9577], ["O", 0.5004, 0.9775, 0.9595], ["Hf", 0.5539, 0.8275, 0.7924], ["Hf", 0.0468, 0.8653, 0.7941], ["Hf", 0.0401, 0.518, 0.8084], ["O", 0.3155, 0.4786, 0.9153], ["O", 0.3283, 0.0014, 0.9096], ["O", 0.7579, 0.893, 0.8515], ["O", 0.3356, 0.664, 0.9581], ["N", 0.5024, 0.681, 0.825], ["N", 0.0138, 0.5213, 0.6587], ["O", 0.3364, 0.1812, 0.9597], ["O", 0.1606, 0.3406, 0.7533], ["O", 0.4201, 0.6815, 0.7591], ["O", 0.4921, 0.3381, 0.7065], ["O", 0.6907, 0.8333, 0.7627], ["Hf", 0.3397, 0.8498, 0.9317], ["O", 0.8658, 0.6713, 0.96], ["Ga", 0.2746, 0.1847, 0.8203], ["O", 0.4651, 0.3016, 0.906], ["O", 0.8267, 0.1191, 0.7669], ["Ga", 0.3392, 0.5025, 0.8215], ["Ga", 0.5655, 0.7193, 0.7332], ["O", 0.8951, 0.1915, 0.8583], ["Hf", 0.9766, 0.6726, 0.9275], ["N", 0.0172, 0.5147, 0.854], ["Ga", 0.85, 0.385, 0.6808], ["Hf", 0.8657, 0.564, 0.8488], ["Hf", 0.4996, 0.1611, 0.6848], ["Ga", 0.4616, 0.0339, 0.819], ["O", 0.401, 0.3777, 0.8113], ["O", 0.7785, 0.3105, 0.7531], ["O", 0.8406, 0.4977, 0.9057], ["Hf", 0.7601, 0.2288, 0.793], ["O", 0.1326, 0.3193, 0.6577], ["O", 0.8313, 0.1421, 0.6558], ["O", 0.5693, 0.6252, 0.8949], ["O", 0.9593, 0.3203, 0.7025], ["O", 0.1509, 0.8467, 0.6584], ["Hf", 0.8402, 0.524, 0.7532], ["Ga", 0.0348, 0.369, 0.8665], ["Hf", 0.7137, 0.0468, 0.8649], ["O", 0.0006, 0.3558, 0.9084], ["O", 0.5272, 0.7953, 0.7015], ["Hf", 0.4985, 0.649, 0.9319], ["O", 0.6545, 0.5167, 0.8404], ["N", 0.8, 0.4261, 0.8098], ["Hf", 0.3564, 0.0412, 0.7602], ["O", 0.6439, 0.4823, 0.765], ["O", 0.1578, 0.6228, 0.7113], ["O", 0.522, 0.0193, 0.6578], ["O", 0.3318, 0.133, 0.6589], ["O", 0.1598, 0.1571, 0.702], ["Ga", 0.4339, 0.1397, 0.883], ["O", 0.0401, 0.5562, 0.7643], ["Hf", 0.6627, 0.5142, 0.6855], ["O", 0.0249, 0.0138, 0.9614], ["O", 0.348, 0.211, 0.8586], ["O", 0.1501, 0.3545, 0.9635], ["Hf", 0.8157, 0.3276, 0.9284]]}, "definitions": "The barrier for holes is the channel's valence edge less the insulator's, and that for electrons is the insulator's conduction edge less the channel's. By our own rule, the glass's valence edge passes over one filled level for every 20 anions, which in oxides usually puts it 0.2 to 0.7 eV under the highest, and with nitrogen can put it further. Its conduction edge passes over up to as many empty levels that are spread over fewer than ten atoms.", "run_times": ["r²SCAN and HSE06 on the channel's crystal (4 atoms): 11 s on 16 vCPUs (Intel Xeon).", "melt, quench and vibrations of the glass with PET-MAD, 6 runs (102 atoms): 1,981 to 2,552 s each on 4 vCPUs (AMD EPYC).", "r²SCAN relaxation of the glass in the DFT code, 6 runs (102 atoms): 230 to 634 s each on 16 vCPUs (AMD EPYC, Intel Xeon).", "levels of the glass in the DFT code, once with HSE06 and twice with dielectric-dependent PBE0, 6 runs (102 atoms): 392 to 996 s each on 16 vCPUs (AMD EPYC, Intel Xeon).", "melt and quench of the insulator on the channel with PET-MAD, 10 runs (287 atoms): 788 to 1,872 s each on 16 vCPUs (AMD EPYC, Intel Xeon).", "r²SCAN relaxation of the stack in the DFT code, 10 runs (377 atoms): 470 to 1,149 s each on 16 vCPUs (AMD EPYC, Intel Xeon)."]}